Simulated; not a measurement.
{"formula": "Cu2PdO4", "space_group": "P-1", "property": "relaxed structure and formation energy", "method": {"name": "r²SCAN", "program": "dft", "known_error": "On oxides and halides in our tests, it missed measured formation enthalpies by 0.07 eV per atom and volumes by 1% on average. Its competing phases and elements may have used any of our builds. Put on one zero, their energies agreed within 0.13 meV per atom in nine of ten, but about one magnetic run in fifty ended in another state."}, "notes": ["A learned potential took the relaxation's first steps, and DFT finished it. No distortion of lower symmetry was looked for, except any that an order of spins or orbitals brings, so the crystal may be unstable against one.", "The hull is built from a list of measured and predicted phases of these elements, in the same method. Most of those were relaxed by a learned potential and then loosely by DFT, which in a few left the potential's cell as it was.", "In our tests the cohesive energies of 22 transition metals missed by 0.4 eV per atom on average, and a compound carries its elements' errors in proportion.", "A label such as O1 counts that element's sites, in the structure's order.", "The formation energy is relative to fcc Cu, fcc Pd (ferromagnetic in r²SCAN, unlike the real metal; the moments lower that metal by about 10 meV per Pd atom) and O₂ molecules.", "Our list of phases has no other structure of this formula, so none was compared.", "r²SCAN binds monovalent Cu in oxides too weakly against divalent Cu and the metal, by about 0.1 eV for each Cu atom in our test against measurement. So it makes Cu₂O unstable against CuO and Cu, though the real one is stable.", "r²SCAN can choose the wrong magnetic order, or give one to a crystal that really has none."], "caution": "Some of these results are doubtful; see the notes after them.", "values": {"formation_energy_eV_per_atom": -0.562, "energy_above_hull_meV_per_atom": 81, "cohesive_energy_eV_per_atom": 3.88, "band_gap_eV": 0.13, "gap_is_direct": false, "least_direct_gap_eV": 0.46, "density_g_per_cm3": 6.72, "volume_Å3_per_atom": 10.51, "magnetic_order": "antiferromagnetic", "kind_of_order_is_decided_in_this_method": true, "net_moment_μB_per_formula_unit": 0.0, "dimensions_of_bonding": 3, "is_polar": false, "nearest_neighbours_Å": {"Cu–O": 1.9, "Pd–O": 2.02}, "neighbours": {"Cu": "5 O at 1.90 to 2.15 Å and 1 Cu at 2.70 Å [CuO₅ square pyramid]", "Pd": "6 O (2 at 2.02 and 4 at 2.06 Å) [PdO₆ octahedron, angles 78 to 102°]", "O1": "3 Cu (1 at 1.90, 1 at 1.95 and 1 at 2.15 Å) and 1 Pd at 2.02 Å", "O2": "2 Cu at 1.93 and 2.05 Å and 2 Pd at 2.06 Å"}, "shortest_distances_of_other_pairs_Å": {"Cu–Pd": 2.8, "Pd–Pd": 3.11}, "lowest_mixture_of_other_formulas": [{"formula": "CuPd3O6", "space_group": "Cmmm", "share_of_atoms": 0.476, "formation_energy_eV_per_atom": -0.573, "structure_is_from": "OQMD"}, {"formula": "Cu3O4", "space_group": "P2_1/c", "share_of_atoms": 0.333, "formation_energy_eV_per_atom": -0.668, "structure_is_by_analogy": true}, {"formula": "CuO", "space_group": "C2/c", "share_of_atoms": 0.191, "formation_energy_eV_per_atom": -0.771, "structure_is_from": "the Materials Project"}], "energy_above_that_mixture_meV_per_atom": 81}, "structure": {"cell": {"a": 3.11, "b": 4.99, "c": 5.246, "alpha": 66.26, "beta": 80.75, "gamma": 85.03}, "sites": [["Cu", "2i", 0.3253, 0.3035, 0.4316], ["Pd", "1a", 0, 0, 0], ["O", "2i", 0.1136, 0.4235, 0.7422], ["O", "2i", 0.4296, 0.037, 0.2446]], "relaxed_in": "r²SCAN", "before_relaxation": {"source": "a calculated one from the Alexandria database", "space_group": "C2/m", "cell": {"a": 10.727, "b": 3.219, "c": 4.995, "beta": 112.55}, "sites": [["Cu", "4i", 0.311, 0, 0.337], ["Pd", "2a", 0, 0, 0], ["O", "4i", 0.143, 0, 0.4132], ["O", "4i", 0.3965, 0, 0.0777]]}}, "notes_on_the_results": {"notes": ["The crystal's relaxation began in space group C2/m with 7 atoms in the primitive cell, and didn't keep that symmetry.", "Through its 5 O, Cu shares edges with 3 Cu and 1 Pd, and corners with 2 Cu (Cu–O–Cu 100°) and 5 Pd. Through its 6 O, Pd shares edges with 2 Cu and 2 Pd, and corners with 10 Cu.", "The pattern of the opposed spins is in doubt, since the order that was lowest in rougher runs seems to lack a change of structure by which the ground state gained.", "Against the structure on which the magnetic orders were first compared, the lowest one's relaxation strains the crystal by up to 11.2% and shifts atoms by up to 0.16 Å.", "The band gap is indirect, from the zone-boundary point k = (0, 0, 0.5) to a point near k = (0.33, 0.25, 0.63). The least direct gap lies at a point near k = (0.32, 0.3, 0.67). Here k is in the reciprocal axes of the conventional cell.", "Without a U, the gap in r²SCAN of a compound with moments on an open d shell can be several times too narrow."]}, "run_times": {"relaxation_and_ground_state": ["The learned potential PET-MAD, first guess at the structure, which DFT may not use (7 atoms): 15 s on 4 vCPUs (AMD EPYC).", "r²SCAN single point, 12 runs (7 atoms): from 10 s (135 k-points, spin-polarised) to 20 s (384 k-points, spin-polarised, light settings) on 4 vCPUs (AMD EPYC), summing to 3.1 min.", "r²SCAN single point, 29 runs (spin-polarised): from 8 s (14 atoms, 216 k-points, light settings) to 2.9 min (28 atoms, 480 k-points) on 16 vCPUs (AMD EPYC), summing to 13 min.", "r²SCAN relaxation, 8 runs (spin-polarised): from 17 s (7 atoms, 512 k-points, 8 steps) to 2.1 min (28 atoms, 140 k-points, 12 steps) on 16 vCPUs (AMD EPYC), summing to 7.1 min.", "r²SCAN single point with band energies, 3 runs (7 atoms, 560 k-points, spin-polarised): from 19 s (bands at 52 k-points) to 29 s (bands at 876 k-points) on 16 vCPUs (AMD EPYC), summing to 68 s.", "Together these used 5.8 vCPU-hours."]}}